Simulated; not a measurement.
{"formula": "Tl2US3", "space_group": "P2_1/m", "property": "band gap", "method": {"name": "HSE06, without phonons or spin–orbit coupling", "program": "dft", "known_error": "We have no test on such magnets, and in our tests on four magnetic dioxides of actinides HSE06 missed the measured gap by 0.3 eV on average."}, "notes": ["Whether the gap is direct is judged in the zone of the magnetic cell, which is twice as large as the crystal's primitive cell and folds its bands.", "Spin–orbit coupling, which is left out, may narrow this gap.", "In our tests on 202 insulators with thallium, it took 0.15 eV off the gap in the median, and up to 1.0.", "HSE06 with spin–orbit coupling isn't set up here for magnets.", "The remaining notes are on the crystal's structure and ground state.", "A partly filled 5f shell has several states in r²SCAN, and a calculation can end in one that is up to 0.1 eV per atom above the lowest, with another gap and another ranking of the magnetic orders.", "The ground state's moments on uranium are the spins alone, without the orbital moments that spin–orbit coupling brings. The real moments on uranium, and their order, may be quite different, or they may vanish.", "r²SCAN puts the filled 5f levels of uranium too high and the empty ones too low, so the real gap may be much wider than r²SCAN's.", "The ground state's two gaps alone don't show whether spin–orbit coupling has inverted the bands.", "r²SCAN+rVV10 can choose the wrong magnetic order, or give one to a crystal that really has none."], "structure": {"cell": {"a": 7.893, "b": 4.107, "c": 10.344, "beta": 94.41}, "sites": [["Tl", "2e", 0.0616, 0.25, 0.1637], ["Tl", "2e", 0.759, 0.25, 0.5045], ["U", "2e", 0.4203, 0.25, 0.8318], ["S", "2e", 0.1319, 0.25, 0.6912], ["S", "2e", 0.4538, 0.25, 0.3006], ["S", "2e", 0.6926, 0.25, 0.0146]], "relaxed_in": "r²SCAN+rVV10", "starting_structure": "a calculated one, made by putting other elements into a structure from the Materials Project or the Crystallography Open Database and relaxing it with the learned potential PET-OMat"}, "values": {"band_gap_eV": 2.09, "gap_type": "indirect", "least_direct_gap_eV": 2.19, "band_gap_with_spin_orbit_eV": null}, "ground_state": {"method": "r²SCAN+rVV10", "program": "dft", "energy_above_hull_meV_per_atom": 15, "band_gap_eV": 0.56, "band_gap_with_spin_orbit_eV": 0.34, "magnetic_order": "antiferromagnetic"}, "run_times": {"this_property": ["HSE06 single point with band energies, 2 runs (24 atoms, 15 k-points, bands at 12 k-points, spin-polarised): 22 to 34 min each on 32 vCPUs.", "PBEsol+U single point, 2 runs (24 atoms, 4 k-points, spin-polarised): 35 s to 2.6 min each on 4 vCPUs (Intel Xeon Platinum 8259CL).", "PBEsol+U single point (24 atoms, 4 k-points, spin-polarised): 12 s on one H100 GPU.", "PBEsol+U search for the lowest filling of the orbitals (24 atoms, 4 k-points, spin-polarised, light settings): 6.2 min on 4 vCPUs (AMD EPYC).", "Together these used 30 vCPU-hours and 12 s of an H100."]}}